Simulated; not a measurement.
{"formula": "C9H15N9OZn", "space_group": "Cc", "property": "barrier to an ion's migration", "of": {"ion": "Zn", "charge": 2, "mechanism": "interstitial", "path": "the easiest"}, "method": {"name": "a search for hops in the learned potential PET-MAD, which gave no path to be calculated in r²SCAN+rVV10", "program": "UPET 0.3.1 and ASE 3.30", "known_error": "For insulators' own interstitials we have compared only four barriers with measurements, and plain r²SCAN was 0.2 to 0.4 eV too low for F in three fluorites, and 0.06 for Ag in AgBr."}, "notes": ["Within one search, any second potential only recalculates the energies, with no atom moved, and its figures aren't given here.", "The remaining notes are on the crystal's structure and ground state.", "The gap in r²SCAN+rVV10 is typically 20 to 30% too narrow, by our tests."], "caution": "The crystal's structure or ground state is in some doubt; see the notes after the results.", "structure": {"cell": {"a": 12.701, "b": 13.66, "c": 8.909, "beta": 122.56}, "sites": [["Zn", "4a", 0.0025, 0.1564, -0.0064], ["C", "4a", 0.024, 0.4149, 0.5706], ["C", "4a", 0.1018, 0.2632, 0.7475], ["C", "4a", 0.2085, 0.3196, 0.6156], ["C", "4a", 0.2099, 0.1932, 0.8104], ["C", "4a", 0.2657, 0.2183, 0.2766], ["C", "4a", 0.2884, 0.2362, 0.7422], ["C", "4a", 0.3217, 0.1194, 0.3234], ["C", "4a", 0.3634, 0.4337, 0.0486], ["C", "4a", 0.4618, 0.4892, 0.204], ["O", "4a", 0.0168, 0.2566, 0.7761], ["N", "4a", 0.005, 0.0775, 0.1989], ["N", "4a", 0.0197, 0.0397, 0.8737], ["N", "4a", 0.0897, 0.1027, 0.3693], ["N", "4a", 0.0986, 0.033, 0.4734], ["N", "4a", 0.111, 0.3348, 0.6519], ["N", "4a", 0.1338, 0.3376, 0.1589], ["N", "4a", 0.1462, 0.2396, 0.1576], ["N", "4a", 0.2411, 0.3749, 0.2735], ["N", "4a", 0.3259, 0.302, 0.3492], ["H", "4a", 0.0729, 0.4848, 0.6171], ["H", "4a", 0.1654, 0.299, 0.4759], ["H", "4a", 0.1727, 0.1208, 0.7549], ["H", "4a", 0.261, 0.3872, 0.6386], ["H", "4a", 0.2609, 0.1872, 0.9554], ["H", "4a", 0.2648, 0.0676, 0.2164], ["H", "4a", 0.271, 0.4568, 0.0159], ["H", "4a", 0.3082, 0.1817, 0.6714], ["H", "4a", 0.3681, 0.448, 0.9322], ["H", "4a", 0.3261, 0.0934, 0.4427], ["H", "4a", 0.3774, 0.2645, 0.8517], ["H", "4a", 0.4164, 0.1221, 0.3516], ["H", "4a", 0.374, 0.3559, 0.0792], ["H", "4a", 0.4547, 0.091, 0.1064], ["H", "4a", 0.477, 0.0881, 0.9255]], "relaxed_in": "r²SCAN+rVV10", "starting_structure": "a measured one from the Crystallography Open Database"}, "values": {"barrier_eV": null}, "ground_state": {"method": "r²SCAN+rVV10", "program": "dft", "energy_above_hull_meV_per_atom": 192, "magnetic_order": "none"}, "notes_on_the_results": {"notes": ["No barrier is given, since in the learned potential PET-MAD the atoms round the interstitial rearrange too far for it to be followed from site to site, which can be a sign that the crystal itself is unstable. That rests on structures that the potential relaxed and DFT didn't.", "The remaining notes are on the crystal's structure and ground state.", "Its volume ends 5% smaller than in the measured structure from which it began."]}, "run_times": {"this_property": ["The learned potential PET-MAD, relaxations and nudged elastic bands for an interstitial's hops, unfinished (71 atoms): 20 min on 16 vCPUs (AMD EPYC)."]}}